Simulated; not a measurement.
{"fragment": "I", "formula": "I", "covered_by": "I*, 6 in the cell, or 5.9 a nm²", "face": "Ru(0001)", "about": "Part of a network of reactions for the thermal atomic layer deposition of Ru on itself. The slab was cut from the crystal at rev-vdW-DF2's lattice (a = 2.711, c = 4.276 Å), and is 6.4 Å thick, with its lowest 50% of atoms held. In rev-vdW-DF2's tests of this slab with Cl, CO and an adatom, a finer k-mesh than the energies' moved an energy of adsorption by up to 0.01 eV (0.5%), a wider cell (where the site was the same) by 0.01 eV (0.6%), and more held layers by 0.07 eV (3.3%), where the percentages are of those energies' mean size.", "method": "Plane-wave PAW DFT in our DFT code. rev-vdW-DF2 made the structures and vibrations, from starts that learned potentials proposed, and r²SCAN+rVV10, optB88-vdW and RPBE are single points on those structures. optB88-vdW is close kin to rev-vdW-DF2, so their agreement shows little. RPBE has no dispersion, so it binds large fragments too weakly, to the slab and to each other. A star marks what is adsorbed. Energies are electronic, with no zero-point energy unless they say so. PET-MAD ran with D3 dispersion. The slab is Ru64, with its lowest 32 atoms held, in a cell of 1.02 nm² by 22.5 Å, with a dipole correction. Its k-mesh is 2×2 shifted for structures and 3×3 shifted for energies, which are extrapolated from a Gaussian smearing of 0.2 eV. Each energy had a search for lower electronic states. rev-vdW-DF2's also tested for a magnet, and the other methods have spin only where it found one. In a bond or a structure the slab's atoms are marked (s) and the layer's (l), and z is from the slab's highest atom under the layer alone. Atoms count as bonded within 1.22 times the sum of their covalent radii plus 0.1 Å, and hollows of different stacking aren't told apart. Wavenumbers are with the slab held still, so by the reduced mass the stretch of a bond to one of its atoms is too low, by up to about half where that atom is much the lighter. The layer is held still too, so the stretch of a heavy atom's bond to one of its light atoms can be several times too low. The layer's copies are spectators, and whatever the equation names is added to them. Every structure has that same count, which stay whole on the slab but are arranged anew, and its energy is taken against the layer alone, as its own search arranged it, which needn't be the lowest way. What is added can squeeze the spectators into the rest of a small cell, which can cost more than on a wide face at this coverage. Only a metal atom that is added, bare or in a complex, may bond to spectators, and not if one of its ligands is their like. Any other bond to one counts as another species, and so as another step. Whether such a layer would form, or last at a process's temperature, isn't tested here.", "the_layer_alone_in_rev-vdW-DF2": {"copies_by_their_bonds": {"I to 3 Ru": 6}}, "known_errors": ["Against 9 binding energies of H, O and small molecules on Ru, Rh and Ir, derived from measurements, the mean absolute error was 0.33 eV (29% of the mean size) in rev-vdW-DF2, 0.49 (43%) in r²SCAN+rVV10, 0.33 (29%) in optB88-vdW and 0.29 (25%) in RPBE. In rev-vdW-DF2, all of them were too strong. RPBE's error is mostly that of NH₃ and two alkanes, which it binds too weakly or not at all. In rev-vdW-DF2, 7 differences between them of over 0.2 eV (0.61 on average) were 25% off, and 100% had the right sign. So rev-vdW-DF2 missed our pass mark (0.2 eV and 25%, with differences under 50% off and 85% right in sign). Trends between faces are barely tested. No measured case had a halogen, a precursor or a large ligand, or was on Mo or a compound.", "That check is of clean faces. Among spectators only two values were checked, water's binding among O on Ru and CO's barrier to burning among O on Rh (with 0.44 of a layer, against the measured 0.5), and the mean absolute error was 0.18 eV (20% of the mean size) in rev-vdW-DF2, 0.33 (37%) in r²SCAN+rVV10, 0.18 (21%) in optB88-vdW and 0.27 (30%) in RPBE. These are too few for a pass.", "A lower arrangement may exist. A fragment that is no step's reactant has seldom had such a start.", "Of 161 random states and tops on covered faces, a search twice as long from another seed found one lower by over 0.1 eV for 29 (18%), by 1.12 eV at most, and only a higher one for 25. It found one for 1 of the 2 that had none.", "In 14 random cases with no spin in the narrower cells, VASP's r²SCAN+rVV10 gave the saddles' heights over their two ends within 0.008 eV of this program's on average (1.0% of their mean size), and 0.04 eV at worst."], "search": "The learned potential PET-MAD relaxed 56 starts, and then 32 changes to the lowest. Another learned potential relaxed the lowest again. DFT relaxed 5 of the proposed structures.", "reaction": "I(g) → I*", "its_energy_eV": {"covered": {"rev-vdW-DF2": -2.63, "r²SCAN+rVV10": -2.74, "optB88-vdW": -2.61, "RPBE": -1.71, "range": "1.03 eV, 43% of their mean size (0.13 eV without RPBE)", "signs": "agree"}, "clean": {"rev-vdW-DF2": -3.7, "r²SCAN+rVV10": -3.9, "optB88-vdW": -3.61, "RPBE": -2.98}}, "rise_from_the_clean_face_eV": {"rev-vdW-DF2": 1.07, "r²SCAN+rVV10": 1.16, "optB88-vdW": 1.0, "RPBE": 1.26, "range": "0.26 eV, 23% of their mean size (0.16 eV without RPBE)", "signs": "agree"}, "in_rev-vdW-DF2": {"bonded": "I to 1 Ru", "bonded_on_the_clean_face": "I to 3 Ru", "bonds_to_the_slab_Å": {"I1–Ru(s)": [2.66]}, "bader_charge_e": -0.31, "work_function_eV": {"the_layer_alone": 4.43, "with_it": 4.61}, "wavenumbers_cm-1": "61 62 114", "to_the_nearest_spectators_Å": ["I1–I(l) 3.99", "I1–I(l) 3.99", "I1–I(l) 4.00"], "structure_Å": "I1 0.00 0.00 2.67; Ru(s) 0.00 -0.01 0.00; I(l) -2.86 2.75 2.27; I(l) -0.94 -3.85 2.28; I(l) 3.82 1.09 2.26"}, "run_times": ["a search for a fragment's layers with the learned potential PET-MAD (74 atoms): 681 s on 16 vCPUs (AMD EPYC).", "anneals by molecular dynamics, and relaxations with a learned potential, and not DFT, 2 runs (70 to 71 atoms): 118 to 133 s each on one shared H100.", "relaxations with a learned potential, and not DFT, 3 runs (70 to 71 atoms): 1 to 2 s each on one shared H100.", "rev-vdW-DF2 relaxation of a slab in our DFT code, 13 runs (70 to 71 atoms): 32 to 110 s each on 16 vCPUs (AMD EPYC, Intel Xeon).", "rev-vdW-DF2 single point on a slab in our DFT code, with a search for lower electronic states, 4 runs (70 to 71 atoms): 19 to 225 s each on 16 vCPUs (AMD EPYC).", "a search for a fragment's poses with the learned potential PET-MAD (65 atoms): 50 s on 16 vCPUs (AMD EPYC).", "a search for a fragment's poses among spectators with the learned potential PET-MAD (71 atoms): 125 s on 16 vCPUs (Intel Xeon).", "r²SCAN+rVV10 single point on a slab in our DFT code, with a search for lower electronic states, 2 runs (70 to 71 atoms): 113 to 115 s each on 16 vCPUs (AMD EPYC).", "optB88-vdW single point on a slab in our DFT code, with a search for lower electronic states, 2 runs (70 to 71 atoms): 42 to 55 s each on 16 vCPUs (AMD EPYC).", "RPBE single point on a slab in our DFT code, with a search for lower electronic states, 2 runs (70 to 71 atoms): 31 to 43 s each on 16 vCPUs (AMD EPYC).", "rev-vdW-DF2 force constants of an adsorbate by finite differences in our DFT code (71 atoms): 71 s on 16 vCPUs (AMD EPYC)."]}